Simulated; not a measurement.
{"formula": "HfAsS", "space_group": "Immm", "property": "band gap", "method": {"name": "HSE06, without phonons or spin–orbit coupling, but for the values that name the coupling", "program": "our DFT code", "known_error": "In our tests HSE06 closed several narrow gaps, of up to 0.3 eV, and an optical one of 0.75 eV. A zero can also be false where the real crystal has a lower symmetry."}, "notes": ["The calculation keeps the crystal's symmetry, so it could miss a gap that needs orbitals or charges to order, or atoms to pair."], "structure": {"cell": {"a": 3.61, "b": 5.084, "c": 12.357}, "sites": [["Hf", "4i", 0, 0, 0.3619], ["As", "4g", 0, 0.2361, 0], ["S", "4j", 0.5, 0, 0.2133]], "relaxed_in": "r²SCAN", "starting_structure": "a calculated one from the Alexandria database"}, "values": {"band_gap_eV": 0.0, "band_gap_with_spin_orbit_eV": 0.0}, "ground_state": {"method": "r²SCAN", "program": "our DFT code", "energy_above_hull_meV_per_atom": 0, "band_gap_eV": 0.0, "band_gap_with_spin_orbit_eV": 0.0, "magnetic_order": "none"}, "repeats": [{"of": "relaxation and ground state", "report": ["VASP relaxed HfAsS again in r²SCAN, from our DFT code's structure but with its own starting spins, with VASP's own PAW files and energies of the elements. Our DFT code's values are in brackets.", "It has space group Immm, with a = 3.607 Å (3.610 Å), b = 5.080 Å (5.084 Å), c = 12.341 Å (12.357 Å), and no atom shifted by more than 0.002 Å within the cell.", "Formation energy: −1.354 eV per atom (−1.342).", "Volume: 18.85 Å³ per atom (18.90).", "Gap in HSE06: 0.00 eV (0.00).", "Gap in r²SCAN: 0.00 eV (0.00)."], "run_times": {"this_calculation": ["The learned potential PET-OMat, finite-difference Hessian to precondition DFT's relaxation, 2 runs (6 atoms): 8 s each on 4 vCPUs (AMD EPYC).", "Our DFT code, HSE06 single point with band energies (6 atoms, 32 k-points, bands at 3 k-points): 14 s on 16 vCPUs (AMD EPYC)."]}}], "notes_on_the_results": {"notes": ["The valence and conduction bands overlap, by at least 0.30 eV.", "When HSE06 is made self-consistent with spin–orbit coupling, any gap is still under 0.05 eV."]}, "run_times": {"this_property": ["Our DFT code, HSE06 single point with band energies (6 atoms, 144 k-points, bands at 12 k-points): 21 s on 16 vCPUs (AMD EPYC).", "Our DFT code, HSE06+SOC single point with band energies (6 atoms, 144 k-points, bands at 4 k-points): 2.4 min on 16 vCPUs (AMD EPYC).", "Together these used 45 vCPU-minutes."]}}